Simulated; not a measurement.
{"formula": "Ce2Zr2O7", "space_group": "Fd-3m", "property": "a calculation that gave no result", "of": {"calculation": "harmonic phonons", "settings": {"functional": "r2SCAN+U", "listed": true}}, "method": {"name": "harmonic phonons, for the crystal as relaxed in r²SCAN+U (U = 1 eV on Ce)", "program": "dft"}, "notes": ["The remaining notes are on the crystal's structure and ground state.", "In our tests on UO₂, CeO₂ and CeF₃, the gap in r²SCAN+U was about 1 to 3 eV too narrow (against the measured gaps in Chen and Kaltsoyannis, J. Phys. Chem. C 126, 11426, 2022; Lukens et al., Chemical Science, 2023; and Itoh et al., Journal of Luminescence, 2009).", "r²SCAN+U can choose the wrong magnetic order, or give one to a crystal that really has none."], "caution": "The crystal's structure or ground state is in some doubt; see the notes after the results.", "structure": {"origin_choice": 2, "cell": {"a": 10.756}, "sites": [["Ce", "16c", 0, 0, 0], ["Zr", "16d", 0.5, 0.5, 0.5], ["O", "8a", 0.125, 0.125, 0.125], ["O", "48f", 0.4171, 0.125, 0.125]], "relaxed_in": "r²SCAN+U (U = 1 eV on Ce)", "starting_structure": "a calculated one from the Materials Project"}, "ground_state": {"method": "r²SCAN+U", "program": "dft", "energy_above_hull_meV_per_atom": 0, "magnetic_order": "ferromagnetic", "kind_of_order_is_decided_in_this_method": false}, "notes_on_the_results": {"notes": ["It was stopped before it finished.", "The remaining notes are on the crystal's structure and ground state.", "The magnetic order is undecided, since the lowest states are too close to rank with confidence.", "An order of the f orbitals shifts atoms by up to 0.01 Å, which is averaged out in the structure that is given."]}, "run_times": {"this_calculation": ["r²SCAN+U single point, 24 runs (22 atoms, 4×4×4 k-mesh, spin-polarised): 2.8 to 12 min each on 16 vCPUs (AMD EPYC), summing to 3.3 h.", "r²SCAN+U single point (22 atoms, 4×4×4 k-mesh, spin-polarised): 2.3 min on 4 vCPUs (AMD EPYC).", "r²SCAN+U single point, 58 runs (44 atoms, 32 k-points, spin-polarised): 6.7 to 18 min each on 32 vCPUs, summing to 12 h.", "PBEsol+U single point, 4 runs (22 atoms, spin-polarised): from 17 s (16 k-points, light settings) to 3.1 min (3×3×3 k-mesh) on 4 vCPUs, summing to 4.2 min.", "PBEsol+U search for the lowest filling of the orbitals, 2 runs (22 atoms, 2×2×2 k-mesh, spin-polarised, light settings): 16 to 32 s each on 4 vCPUs.", "PBEsol+U relaxation, 2 runs (22 atoms, spin-polarised): 64 s (5×5×5 k-mesh, 2 steps) and 85 s (3×3×3 k-mesh, 8 steps) on 16 vCPUs (AMD EPYC).", "PBEsol+U single point with band energies (22 atoms, 5×5×5 k-mesh, bands at 53 k-points, spin-polarised): 34 s on 16 vCPUs (AMD EPYC).", "Together these used 437 vCPU-hours."]}}